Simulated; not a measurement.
{"formula": "LaRu2SnP", "space_group": "P4/nmm", "property": "Bader charges", "method": {"name": "r²SCAN, with Bader's analysis of the density", "program": "our DFT code", "known_error": "In our tests on over 100 crystals, our DFT code's and VASP's mean charges of an element differed by 0.01 e in the median, and by about 0.3 e at most, in perchlorates, where our DFT code's match a calculation with all the electrons."}, "notes": ["Sites are numbered by element in the order of the structure's list, and are given only where an element's atoms differ by 0.05 e or more.", "A Bader charge is not an oxidation state: in a salt it's usually smaller, and in an alloy it also counts how the atoms share the space.", "Our own script averages the atoms' charges, and gives any maximum of the density on a bond between two like atoms of a non-metal or metalloid to those atoms.", "Electrons between the atoms, as in an electride, count as an atom's unless the density has a maximum there.", "The values leave out spin–orbit coupling."], "values": {"mean_charges_e": {"La": 1.54, "Ru": -0.56, "Sn": 0.13, "P": -0.54}, "charges_of_unlike_sites_e": {"Ru1": -0.22, "Ru2": -0.9}, "mean_basin_volumes_Å3": {"La": 20.3, "Ru": 18.9, "Sn": 19.9, "P": 15.9}}, "structure": {"origin_choice": 2, "cell": {"a": 4.253, "c": 10.386}, "sites": [["La", "2c", 0.25, 0.25, 0.2356], ["Ru", "2a", 0.75, 0.25, 0], ["Ru", "2c", 0.25, 0.25, 0.664], ["Sn", "2b", 0.75, 0.25, 0.5], ["P", "2c", 0.25, 0.25, 0.8889]], "relaxed_in": "r²SCAN", "starting_structure": "a calculated one from the Open Quantum Materials Database"}, "ground_state": {"method": "r²SCAN", "program": "our DFT code", "energy_above_hull_meV_per_atom": 56, "magnetic_order": "none"}, "run_times": {"this_property": ["Our DFT code, r²SCAN single point with Bader charges (10 atoms, 486 k-points): 30 s on 4 vCPUs (AMD EPYC)."]}}